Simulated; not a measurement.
{"formula": "Cs3ReF8", "space_group": "P6_3mc", "property": "refractive index and optical absorption", "method": {"name": "r²SCAN by independent particles, moved to HSE06's gap, without excitons, local fields, phonons or spin–orbit coupling", "program": "dft", "known_error": "We have no test on magnets, and in our tests on 54 other crystals with direct gaps over 1.2 eV, it missed the refractive index measured below the gap by 3% on average."}, "notes": ["In a magnet one shift for all transitions is crude, and those within an ion's own shell, which colour many such crystals, are missing. If p, d or f levels of Re form a band edge, spin–orbit coupling mixes them, which can brighten a weak or forbidden transition, though not one that parity forbids.", "Spin–orbit coupling, which is left out, may change the gap and this spectrum.", "The onsets share the error of HSE06's gap. In our one test on a magnet of a 4d or 5d metal HSE06's gap was about 2 eV wider than the measured one, and in 44 magnetic insulators of 3d metals it missed by 0.7 eV on average.", "Coordinates of k are in the reciprocal axes of the conventional cell.", "The remaining notes are on the crystal's structure and ground state.", "With spin–orbit coupling a gap in r²SCAN is usually too narrow, so it needn't be nearer the real one than the gap without.", "The magnetic orders were compared without spin–orbit coupling, which is strong on Re, and can change which is lowest.", "r²SCAN can choose the wrong magnetic order, or give one to a crystal that really has none."], "caution": "The crystal's structure or ground state is in some doubt; see the notes after the results.", "values": {"refractive_index_at_long_wavelengths": 1.55, "electronic_permittivity": 2.4, "refractive_index_at_589_nm": 1.56, "refractive_index_at_589_nm_by_polarisation": {"across c": 1.56, "along c": 1.57}, "birefringence_at_long_wavelengths": 0.011, "birefringence_at_589_nm": 0.011, "abbe_number": 67, "onset_of_direct_absorption_at_1_per_μm_eV": 5.2, "onset_above_band_gap_eV": 1.5, "onset_of_direct_absorption_at_10_per_μm_eV": 7.36, "direct_absorption_at_589_nm_per_μm": 0, "efficiency_of_an_ideal_solar_cell_0.5_μm_thick_by_direct_absorption_percent": 0.0}, "structure": {"cell": {"a": 8.937, "c": 6.953}, "sites": [["Cs", "6c", 0.1584, 0.8416, 0], ["Re", "2b", "1/3", "2/3", 0.4933], ["F", "2a", 0, 0, 0.2539], ["F", "2b", "1/3", "2/3", 0.773], ["F", "6c", 0.2115, 0.7885, 0.5724], ["F", "6c", 0.4301, 0.5699, 0.3167]], "relaxed_in": "r²SCAN", "starting_structure": "a guess, made by putting other elements into another crystal's structure, and relaxing or resizing it with learned potentials"}, "ground_state": {"method": "r²SCAN", "program": "dft", "energy_above_hull_meV_per_atom": 0, "magnetic_order": "ferromagnetic", "kind_of_order_is_decided_in_this_method": false}, "notes_on_the_results": {"notes": ["Every transition is moved up by 1.48 eV, which makes the least direct gap 4.10 eV, as in HSE06. The band gap in HSE06 is 3.69 eV, and without a phonon or the flip of a spin nothing is absorbed between the two.", "The transition across r²SCAN's least direct gap, at a point near k = (0.33, 0.33, 0.33), is forbidden or nearly so: its Kane energy 2|p|²/m is under 0.01 eV. No transition at that point up to 3.0 eV higher has a mean Kane energy of 1 eV.", "Direct absorption that is under 1 per μm, but can still matter in a thick piece, begins at the least direct gap of 4.10 eV.", "The polarisations' onsets lie close together: their spread, from where one reaches 1 per μm to where all do, is 0.02 eV.", "Up to 11 eV, the mean ε₂, smoothed by 0.1 eV, has 5 peaks, of which the lowest in energy and the most prominent are 1.2 at 7.7 eV, 1.7 at 8.2 eV, 2.4 at 10.0 eV and 3.5 at 10.9 eV.", "The remaining notes are on the crystal's structure and ground state.", "The magnetic order is undecided, since the lowest states are too close to rank with confidence.", "Without a U, the gap in r²SCAN of a compound with moments on an open d shell can be several times too narrow."]}, "run_times": {"this_property": ["HSE06 single point with band energies (24 atoms, 3×3×3 k-mesh, bands at 4 k-points, spin-polarised): 55 s on 16 vCPUs (AMD EPYC).", "r²SCAN single point with independent-particle optics (24 atoms, 150 k-points, 203 bands, k·p interpolation between the k-points, spin-polarised): 3.4 min on 16 vCPUs (Intel Xeon).", "r²SCAN single point with independent-particle optics (24 atoms, 150 k-points, 1 k-point for the optics, 54 empty bands, spin-polarised): 37 s on 16 vCPUs (AMD EPYC).", "Together these used 78 vCPU-minutes."]}}